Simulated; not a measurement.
{"formula": "Ca2Ir2Cu", "space_group": "Immm", "property": "relaxed structure and formation energy", "method": {"name": "r²SCAN", "program": "dft", "known_error": "On alloys and other crystals with few anions or none in our tests, it missed measured formation enthalpies by 0.05 eV per atom and volumes by 1.5% on average. Its competing phases and elements may have used one too. Put on one zero, their energies agreed within 0.13 meV per atom in nine of ten, but about one magnetic run in fifty ended in another state."}, "notes": ["A learned potential took the relaxation's first steps, and DFT finished it. No distortion of lower symmetry was looked for, except any that an order of spins or orbitals brings, so the crystal may be unstable against one.", "The values with spin–orbit coupling rest on a further run, with no atom moved. All the others leave it out.", "The hull is built from a list of measured and predicted phases of these elements, in the same method. Most of those were relaxed by a learned potential and then loosely by DFT, which in a few left the potential's cell as it was.", "In our tests the cohesive energies of 22 transition metals missed by 0.4 eV per atom on average, and a compound carries its elements' errors in proportion.", "The states at the Fermi level are averaged over about 0.1 eV.", "The formation energy is relative to fcc Ca, fcc Ir and fcc Cu.", "Our list of phases has no other structure of this formula, so none was compared."], "structure": {"cell": {"a": 4.446, "b": 5.031, "c": 8.973}, "sites": [["Ca", "4i", 0, 0, 0.3075], ["Ir", "4g", 0, 0.2561, 0], ["Cu", "2b", 0, 0.5, 0.5]], "relaxed_in": "r²SCAN", "before_relaxation": {"source": "a calculated one from the Alexandria database", "space_group": "Immm", "cell": {"a": 4.496, "b": 5.067, "c": 9.013}, "sites": [["Ca", "4i", 0, 0, 0.3072], ["Ir", "4g", 0, 0.2564, 0], ["Cu", "2b", 0, 0.5, 0.5]]}}, "values": {"formation_energy_eV_per_atom": -0.405, "energy_above_hull_meV_per_atom": 1, "cohesive_energy_eV_per_atom": 4.87, "band_gap_eV": 0.0, "states_at_fermi_level_per_eV_per_atom": 0.34, "unenhanced_sommerfeld_coefficient_mJ_per_K2_per_mol_of_atoms": 0.8, "density_g_per_cm3": 8.74, "volume_Å3_per_atom": 20.07, "magnetic_order": "none", "formation_energy_with_spin_orbit_eV_per_atom": -0.4, "band_gap_with_spin_orbit_eV": 0.0, "states_at_fermi_level_with_spin_orbit_per_eV_per_atom": 0.37, "dimensions_of_bonding": 3, "is_polar": false, "nearest_neighbours_Å": {"Ir–Ir": 2.45, "Ir–Cu": 2.57, "Ca–Ir": 3.04}, "neighbours": {"Ca": "6 Ir (2 at 3.04 and 4 at 3.07 Å), 4 Cu (2 at 3.05 and 2 at 3.54 Å) and 5 Ca (1 at 3.46 and 4 at 3.51 Å)", "Ir": "2 Ir at 2.45 and 2.58 Å, 2 Cu at 2.57 Å and 6 Ca (2 at 3.04 and 4 at 3.07 Å)", "Cu": "4 Ir at 2.57 Å and 8 Ca (4 at 3.05 and 4 at 3.54 Å) [distorted icosahedron]"}, "lowest_mixture_of_other_formulas": [{"formula": "CaIrCu", "space_group": "Imma", "share_of_atoms": 0.6, "formation_energy_eV_per_atom": -0.371, "structure_is_from": "Alexandria"}, {"formula": "CaIr2", "space_group": "P6_3/mmc", "share_of_atoms": 0.225, "formation_energy_eV_per_atom": -0.545, "structure_is_by_analogy": true}, {"formula": "Ca5Ir2", "space_group": "C2/c", "share_of_atoms": 0.175, "formation_energy_eV_per_atom": -0.347, "structure_is_from": "Alexandria"}], "energy_above_that_mixture_meV_per_atom": 1}, "notes_on_the_results": {"notes": ["The relaxed crystal is itself among the listed phases, one from Alexandria.", "No lower state came from starting with parallel or opposed spins."]}, "run_times": {"relaxation_and_ground_state": ["The learned potential PET-MAD, first guess at the structure, which DFT may not use (5 atoms): 13 s on 4 vCPUs (Intel Xeon).", "r²SCAN single point, 9 runs: from 7 s (5 atoms, 96 k-points, spin-polarised) to 27 s (10 atoms, 160 k-points, spin-polarised, light settings) on 4 vCPUs (AMD EPYC), summing to 2.1 min.", "r²SCAN single point, 3 runs (10 atoms, 192 k-points, spin-polarised, light settings): 8 to 15 s each on 16 vCPUs (AMD EPYC), summing to 35 s.", "r²SCAN relaxation (5 atoms, 432 k-points, 5 steps): 21 s on 4 vCPUs (AMD EPYC).", "r²SCAN relaxation (5 atoms, 864 k-points, 4 steps): 9 s on 16 vCPUs (AMD EPYC).", "r²SCAN single point with band energies (5 atoms, 576 k-points, bands at 348 k-points): 25 s on 4 vCPUs (AMD EPYC).", "r²SCAN single point with density of states (5 atoms, 245 k-points, 1,960-point k-mesh for the density of states): 25 s on 4 vCPUs (AMD EPYC).", "r²SCAN+SOC single point with density of states (5 atoms, 245 k-points, 1,960-point k-mesh for the density of states): 27 s on 16 vCPUs (AMD EPYC).", "Together these used 33 vCPU-minutes."]}}